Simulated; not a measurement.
{"formula": "Hf3O3N2", "space_group": "Cm", "property": "point defect", "of": {"defect": "C on N's site", "site": ["N", "2a", 0.6225, 0, 0.6931]}, "method": {"name": "r²SCAN supercell at one k-point, searched from several starting structures in PBEsol, relaxed in VASP, given its energies by single points in our DFT code, corrected for its size, and set against HSE06's band edges", "program": "VASP 6.6.1 for the supercells' structures, with our DFT code for their energies, our DFT code for the band edges and the permittivity, and pydefect 0.10.1 for the correction", "known_error": "Twenty-four acceptors' levels were 0.26 eV from measured ones on average, and mostly too deep; formation energies were 0.5 eV off for Schottky and Frenkel pairs, nearly all in halides, and a like calculation of neutral oxygen vacancies was 0.8 eV off. All those tests but the oxygen vacancies' had VASP's energies for the supercells, and not our DFT code's. The cells weren't relaxed again in our DFT code, which would usually change the energies only slightly. A capture's relaxation and emission peak are more sensitive to that."}, "notes": ["No charge more positive than +3 was calculated, though it may reach one, so a level may be missing, and the formation energy too high. Only the nearest neighbours are listed, so longer bonds may be left out. HSE06 often makes so wide a gap too narrow, by a few tenths of an eV or, in the widest, by over 2 eV, so levels may lie further from one edge or both than is given, and one just inside the true gap may be missed. The edges' error also passes into the formation energies of charged states, and of those with a shallow or localised carrier.", "The remaining notes are on the crystal's structure and ground state.", "The gap in r²SCAN is typically 20 to 30% too narrow, by our tests."], "caution": "The crystal's structure or ground state is in some doubt; see the notes after the results.", "structure": {"cell": {"a": 10.465, "b": 4.037, "c": 10.541, "beta": 90.37}, "sites": [["Hf", "2a", 0, 0, 0], ["Hf", "2a", 0.0023, 0, 0.378], ["Hf", "2a", 0.0527, 0, 0.6809], ["Hf", "2a", 0.6686, 0, 0.1891], ["Hf", "2a", 0.7135, 0, 0.5004], ["Hf", "2a", 0.7164, 0, 0.8716], ["O", "2a", 0.1076, 0, 0.1846], ["O", "2a", 0.1689, 0, 0.866], ["O", "2a", 0.8147, 0, 0.3211], ["O", "2a", 0.8191, 0, 0.0563], ["O", "2a", 0.9043, 0, 0.5531], ["O", "2a", 0.9083, 0, 0.8248], ["N", "2a", 0.1591, 0, 0.5114], ["N", "2a", 0.5565, 0, 0.3553], ["N", "2a", 0.5621, 0, 0.0102], ["N", "2a", 0.6225, 0, 0.6931]], "relaxed_in": "r²SCAN", "starting_structure": "a calculated one from the Alexandria database"}, "values": {"host_band_gap_eV": 4.43, "stable_charges": [3, -1], "further_charges_may_be_stable": true, "transition_levels": [{"charges": "+3/-1", "above_valence_band_eV": 1.45, "below_conduction_band_eV": 2.98}], "formation_energy_with_fermi_level_at_valence_band_top_eV": {"+3": null, "+2": 0.04, "+1": null, "0": 3.01, "-1": 4.28}, "formation_energy_with_fermi_level_in_mid_gap_eV": 2.07, "growth_for_these_energies": {"favours_the_defect": "most", "chemical_potentials_from_elements_at_0_K_eV": {"C": 0.0, "N": -1.55}, "in_equilibrium_with": ["elemental C", "solid HfO₂ from the Materials Project", "solid Hf₂CN from our own calculations"]}, "capture_of_a_carrier": {"charge_before": 0, "captures": "electron", "zero_phonon_line_eV": 3.16, "relaxation_energy_eV": 0.75, "mean_phonon_energy_meV": 54, "huang_rhys_factor": null, "classical_barrier_to_nonradiative_capture_eV": null, "emission_peak_if_radiative_eV": 2.41, "emission_width_at_300_K_eV": 0.54}}, "ground_state": {"method": "r²SCAN", "program": "our DFT code", "energy_above_hull_meV_per_atom": 20, "magnetic_order": "none"}, "notes_on_the_results": {"notes": ["Charges from +3 to −1 were calculated, in a supercell of 80 atoms whose images lie 10.5 Å apart. There, at one mean-value k-point, away from Γ, VASP relaxed 15 defect structures with PBEsol, and then, with r²SCAN, the best at each charge that the defect held. A relaxation stops, often at its first step in the second functional, once it is predicted to gain under 4 meV more in the first or 8 meV in the second, and that gain is counted. One that runs out of steps may have up to 50 meV left. The size correction (after Kumagai and Oba) uses a static permittivity of 12 to 22 by axis. Of three sites it is on the one that is lowest at a charge of −1, by 0.04 and 0.28 eV in PBEsol. Its other charges were started only there, and on another site its levels may differ. Of the four sites that N has, only three were calculated.", "Aligned by the mean electrostatic potential, HSE06's valence-band top lies 0.47 eV below r²SCAN's, and its conduction-band bottom 0.34 eV above r²SCAN's, whose gap is 3.62 eV with the supercell's settings. These values leave out spin–orbit coupling, which narrows the ground state's gap by 0.03 eV. Unless it is said below, a deep level stays put while those edges move, so its depth changes by that edge's shift.", "The formation energies and levels are from single points in our DFT code with r²SCAN, at the same k-point, on the structures that VASP relaxed: the perfect cell's and the defect's at charges of +3, +2, +1, 0 and −1, and also as the trapped hole distorts it. The elements' energies are our DFT code's too, as the chemical potentials are. The structures, the spins, the orbitals that decide which states count and the relaxation that follows a capture are VASP's. So are r²SCAN's own gap and band edges above.", "The level (+3/−1) takes more than one electron at once, but a charge between may be stable, so a negative U isn't shown.", "At a charge of −1, it has 4 Hf at 2.11 to 2.22 Å, where N had 4 Hf at 2.12 to 2.25 Å. At a charge of +3, it has 1 N at 1.34 Å and 2 Hf at 2.21 to 2.30 Å, where N had 4 Hf at 2.12 to 2.25 Å (of which 2 Hf are now 2.45 to 2.80 Å away), and lies 0.6 Å off the site, and one N atom has moved 0.9 Å towards the defect's site.", "These energies put the crystal 1 meV per atom above its competing phases of other formulas, which is within the functional's error, so it is taken as level with them, which narrows the chemical potentials' range or fixes them.", "At a charge of 0 the defect can capture an electron from the conduction-band bottom, which frees 3.16 eV. The atoms then move, by 2.4 amu^½ Å in mass-weighted distance, and give 0.75 eV to phonons, so the emission peaks at 2.41 eV. Of that relaxation, 0.26 eV is the correction for the cell's size, mostly for the ions' polarisation beyond it. The motion and its forces are only those within the cell. By the forces that set off that motion, the phonons' mean energy is 54 meV. That makes the band 0.47 eV wide at half its height in the cold, and 0.54 eV at 300 K. The classical barrier to capture and the Huang–Rhys factor are too sensitive to the small forces that were left on the initial structure to be given. Any error in HSE06's gap passes into these energies. This capture is at the level (0/−1), 1.27 eV above the valence-band top and 3.16 eV below the conduction-band bottom. That isn't among the levels above, since the state at a charge of 0 misses being stable by 0.18 eV where it comes nearest. In that state, with one unpaired electron and 55% of the atoms' spin on one C, it has 4 Hf at 2.20 to 2.31 Å, where N had 4 Hf at 2.12 to 2.25 Å. Stiff modes rule the phonons' mean energy, so a Huang–Rhys factor made from it would be a lower bound. In our tests in GaN, this method's emission peaks were 0.15 to 0.9 eV too low.", "N₂ and O₂ are taken as no richer than at 1000 K and 1 bar, and all else is at 0 K. With the Fermi level near enough to the valence-band top, or less than 0.15 eV below the conduction-band bottom, its energy is below zero, so it would form until it had pushed the Fermi level back.", "With two or more holes, this defect may have a lower structure than the search found, since the atoms around it can then bond or move in more ways than were tried. So the values that this is likeliest to change aren't given, and the others are for the structures that were found.", "The remaining notes are on the crystal's structure and ground state.", "The crystal lies 20 meV per atom above another structure of this formula, one from our own calculations in space group Cmc2_1."]}, "run_times": {"this_property": ["Our DFT code, r²SCAN single point, 8 runs: from 20 s (16 atoms, 48 k-points) to 3.0 min (80 atoms, 1 k-point) on 4 vCPUs, summing to 13 min.", "Our DFT code, HSE06 single point with band energies (16 atoms, 24 k-points, bands at 3 k-points): 87 s on 16 vCPUs (AMD EPYC).", "Our DFT code, r²SCAN single point with band energies, 2 runs (16 atoms, 98 k-points): 25 s (bands at 4 k-points) and 76 s (bands at 15 k-points) on 4 vCPUs.", "Our DFT code, r²SCAN DFPT Γ-point phonons, permittivity and Born charges with their ground state (16 atoms, 48 k-points, further k-points of its own for the field's response): 89 s on 16 vCPUs (AMD EPYC).", "pydefect, finite-size charge corrections, 25 runs: 2 to 5 s each on 4 vCPUs, summing to 61 s.", "Its runs, timed or not, include those on the perfect crystal, and any on an element, but not those behind its hull of competing phases."]}}